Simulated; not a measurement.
{"formula": "YAl7N8", "space_group": "Cm", "property": "lattice thermal conductivity", "of": {"temperature_K": 600}, "method": {"name": "the phonons' Boltzmann equation with three-phonon, four-phonon and isotope scattering, and wave-like tunnelling between branches, on forces from r²SCAN", "program": "The DFT code, phono3py 4.13 and FourPhonon 1.3, with our own scripts for the force constants", "known_error": "In our test of r²SCAN near 300 K on 44 crystals that are bonded in three dimensions, it lay typically 13% above single crystals' measured values and 50% above polycrystals', and one in ten was off by a factor of 2."}, "notes": ["The conductivity is the ordered model's. Scattering by disorder is left out, so the disordered alloy's may be several times lower, above all where it mixes unlike masses.", "The conductivity is a mean over directions, for the perfect lattice as it is at 0 K, whether or not that survives to this temperature.", "The force constants were fitted to the forces in 142 randomly displaced supercells, with Born charges found by perturbation theory with r²SCAN.", "The strongest bonds set the cubic forces' share, which says little of a loosely held atom.", "The carriers' medians are weighted by the heat that each mode carries, and that of the free path needn't be the product of the other two. These medians follow whichever modes still carry the heat, so more scattering can raise them.", "Branches are counted from the lowest at each wavevector.", "The phonons' mesh has 490 wavevectors, and a listed mode's share of the heat is that of all its equivalent wavevectors together. The modes nearest Γ also stand for the longer waves that the mesh misses, so their shares, and those of the lowest frequencies, depend on the mesh.", "Tunnelling between branches is in the conductivity, and is left out of the shares of the heat and of the medians. Tunnelling isn't calculated again for any figure in grains, with one isotope or without four-phonon scattering.", "The grains' walls are taken to scatter every phonon.", "This cell is nearly made up of copies of a smaller one, whose branches it folds together, so tunnelling's share isn't settled. In our test, on structures that a learned potential relaxed and with its forces, practically pure MgO, Si and AlN in cells of 16 to 64 atoms got 11 to 25% less conductivity than in their own cells, and up to 22% of it counted as tunnelling, against under 1%.", "Wavevectors q are in the reciprocal axes of the conventional cell.", "The remaining notes are on the crystal's structure and ground state.", "The gap in r²SCAN is typically 20 to 30% too narrow, by our tests."], "values": {"conductivity_W_per_m_K": 18, "conductivity_by_axis_W_per_m_K": {"a": 17, "b": 19, "c": 18}, "isotopically_pure_conductivity_W_per_m_K": 18, "conductivity_in_100_nm_grains_W_per_m_K": 12, "lattice_thermal_diffusivity_mm2_per_s": 5.6, "isochoric_heat_capacity_MJ_per_m3_K": 3.23, "heat_carriers": {"median_free_path_nm": 34, "median_speed_km_per_s": 4.4, "median_lifetime_ps": 8.9, "percent_of_heat_capacity_that_carries_half_the_heat": 1.2}, "frequency_below_which_heat_is_carried_cm-1": {"50%": 112, "90%": 414}, "percent_of_heat_by_frequency_cm-1": {"0 to 50": 13, "50 to 100": 30, "100 to 150": 16, "150 to 200": 8, "200 to 250": 7, "250 to 300": 6, "300 to 350": 6, "350 to 400": 4, "400 to 450": 5, "450 to 500": 4, "over 500": 2}, "percent_of_heat_by_branch": {"1": 20, "2": 22, "3": 19, "4": 4, "5": 3, "6": 4, "7 to 48": 29}, "modes_that_carry_the_most_heat": [{"branch": 2, "at": "q = (0, 1/7, 0)", "equivalent_wavevectors": 2, "frequency_cm-1": 41, "speed_km_per_s": 5.4, "lifetime_ps": 78, "percent_of_heat": 2.3}, {"branch": 3, "at": "q = (0, 1/7, 0)", "equivalent_wavevectors": 2, "frequency_cm-1": 68, "speed_km_per_s": 8.6, "lifetime_ps": 29, "percent_of_heat": 2.2}, {"branch": 3, "at": "q = (1/5, 1/7, 0)", "equivalent_wavevectors": 4, "frequency_cm-1": 107, "speed_km_per_s": 8.6, "lifetime_ps": 16, "percent_of_heat": 2.1}, {"branch": 3, "at": "q = (1/5, 1/7, −1/7)", "equivalent_wavevectors": 4, "frequency_cm-1": 91, "speed_km_per_s": 8.3, "lifetime_ps": 18, "percent_of_heat": 2.0}, {"branch": 1, "at": "q = (0, 1/7, 0)", "equivalent_wavevectors": 2, "frequency_cm-1": 36, "speed_km_per_s": 4.9, "lifetime_ps": 83, "percent_of_heat": 2.0}, {"branch": 3, "at": "q = (0, 0, 1/7)", "equivalent_wavevectors": 2, "frequency_cm-1": 81, "speed_km_per_s": 9.0, "lifetime_ps": 21, "percent_of_heat": 1.9}, {"branch": 3, "at": "q = (1/5, 0, 0)", "equivalent_wavevectors": 2, "frequency_cm-1": 81, "speed_km_per_s": 9.0, "lifetime_ps": 21, "percent_of_heat": 1.8}, {"branch": 1, "at": "q = (1/5, 0, −1/7)", "equivalent_wavevectors": 2, "frequency_cm-1": 35, "speed_km_per_s": 4.8, "lifetime_ps": 86, "percent_of_heat": 1.8}], "heat_capacity_weighted_anharmonic_linewidth_percent_of_frequency": 0.88, "cubic_forces_at_classical_thermal_displacements_percent_of_harmonic": 17, "four_phonon_percent_of_heat_carrying_phonons_scattering": 5, "tunnelling_percent_of_conductivity": null}, "structure": {"cell": {"a": 10.182, "b": 6.377, "c": 7.505, "beta": 132.21}, "sites": [["Y", "2a", 0, 0, 0], ["Al", "2a", 0.0957, 0, 0.6747], ["Al", "2a", 0.5066, 0, 0.017], ["Al", "2a", 0.5782, 0, 0.6701], ["Al", "4b", 0.2526, 0.2555, 0.5069], ["Al", "4b", 0.3453, 0.2474, 0.1841], ["N", "2a", 0.219, 0, 0.0078], ["N", "2a", 0.285, 0, 0.6752], ["N", "2a", 0.7011, 0, 0.0124], ["N", "2a", 0.7467, 0, 0.6391], ["N", "4b", 0.0348, 0.2706, 0.1953], ["N", "4b", 0.4445, 0.2547, 0.5126]], "relaxed_in": "r²SCAN", "starting_structure": "an ordered model of a disordered alloy, made by putting other elements into a structure from the Materials Project or the Crystallography Open Database and relaxing it with the learned potential PET-OMat"}, "ground_state": {"method": "r²SCAN", "program": "dft", "energy_above_hull_meV_per_atom": 152, "magnetic_order": "none"}, "notes_on_the_results": {"notes": ["The conductivity would be 5% higher without four-phonon scattering, and 2% lower in the relaxation-time approximation.", "Our own correction for the longest sound waves, which phono3py's mesh samples poorly, gives 13% of the conductivity.", "A separate calculation of its harmonic spectrum, by frozen waves, found no imaginary mode at its own wavevectors."]}, "run_times": {"this_property": ["Drawing of randomly displaced supercells: 2 s on 4 vCPUs (Intel Xeon).", "r²SCAN single point, 92 runs: from 5 s (80 atoms, 4 k-points) to 13 s (80 atoms, 2×2×2 k-mesh) on 16 vCPUs (AMD EPYC), summing to 12 min.", "r²SCAN single point, 54 runs: from 8 s (48 atoms, 4 k-points) to 14 s (48 atoms, 2×2×2 k-mesh) on 4 vCPUs (AMD EPYC), summing to 10 min.", "r²SCAN DFPT permittivity and Born charges with their ground state (16 atoms, 45 k-points, 45-point k-mesh for the density and further k-points of its own for the field's response): 12 s on 16 vCPUs (AMD EPYC).", "phono3py and FourPhonon, phonon Boltzmann transport with three-phonon scattering and randomly sampled four-phonon processes, after a fit of force constants to given forces (16 atoms, 490 three-phonon q-points): 11 min on 16 vCPUs (AMD EPYC).", "Together these used 6.8 vCPU-hours."]}}